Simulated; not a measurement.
{"formula": "LiIn2CrCl6", "space_group": "Fm-3m", "property": "relaxed structure and formation energy", "method": {"name": "r²SCAN+U (U = 1 eV on Cr)", "program": "dft", "known_error": "On oxides and halides with a U in our tests, it missed measured formation enthalpies by 0.03 eV per atom and volumes by 1% on average. Its competing phases and elements may have used any of our builds. Put on one zero, their energies agreed within 0.13 meV per atom in nine of ten, but about one magnetic run in fifty ended in another state."}, "notes": ["A learned potential took the relaxation's first steps, and DFT finished it. No distortion of lower symmetry was looked for, except any that an order of spins or orbitals brings, so the crystal may be unstable against one.", "The hull is built from a list of measured and predicted phases of these elements, in the same method. Most of those were relaxed by a learned potential and then loosely by DFT, which in a few left the potential's cell as it was.", "The energies of the metals with a U, and of O₂, F₂ and Cl₂, each have a shift that is fitted to measured formation enthalpies.", "The formation energy is relative to bcc Li, tetragonal In, Cr's fitted energy and Cl₂'s fitted energy.", "Our list of phases has no other structure of this formula, so none was compared.", "Its gap is called direct or indirect in the zone of the magnetic cell, which is twice as large as the crystal's primitive cell and folds its bands.", "In our tests on five chlorides and bromides, the gap in r²SCAN with a U was up to 1.5 eV too narrow.", "r²SCAN+U can choose the wrong magnetic order, or give one to a crystal that really has none."], "structure": {"cell": {"a": 9.813}, "sites": [["Li", "4a", 0, 0, 0], ["In", "8c", 0.25, 0.25, 0.25], ["Cr", "4b", 0.5, 0.5, 0.5], ["Cl", "24e", 0.2598, 0, 0]], "relaxed_in": "r²SCAN+U (U = 1 eV on Cr)", "before_relaxation": {"source": "a calculated one from the Alexandria database", "space_group": "Fm-3m", "cell": {"a": 9.886}, "sites": [["Li", "4a", 0, 0, 0], ["In", "8c", 0.25, 0.25, 0.25], ["Cr", "4b", 0.5, 0.5, 0.5], ["Cl", "24e", 0.2612, 0, 0]]}}, "values": {"formation_energy_eV_per_atom": -1.353, "energy_above_hull_meV_per_atom": 38, "band_gap_eV": 1.78, "gap_is_direct": true, "least_direct_gap_eV": 1.78, "density_g_per_cm3": 3.52, "volume_Å3_per_atom": 23.62, "magnetic_order": "antiferromagnetic", "kind_of_order_is_decided_in_this_method": true, "net_moment_μB_per_formula_unit": 0.0, "dimensions_of_bonding": 3, "is_polar": false, "nearest_neighbours_Å": {"Cr–Cl": 2.36, "Li–Cl": 2.55, "In–Cl": 3.47}, "neighbours": {"Li": "6 Cl at 2.55 Å [LiCl₆ octahedron]", "In": "12 Cl at 3.47 Å [InCl₁₂ cuboctahedron]", "Cr": "6 Cl at 2.36 Å [CrCl₆ octahedron]", "Cl": "1 Cr at 2.36 Å, 1 Li at 2.55 Å and 4 In at 3.47 Å"}, "lowest_mixture_of_other_formulas": [{"formula": "In2Cl3", "space_group": "P2_12_12_1", "share_of_atoms": 0.5, "formation_energy_eV_per_atom": -1.146, "structure_is_by_analogy": true}, {"formula": "Li2CrCl4", "space_group": "C2/c", "share_of_atoms": 0.35, "formation_energy_eV_per_atom": -1.757, "structure_is_from": "the Materials Project"}, {"formula": "CrCl2", "space_group": "Cmc2_1", "share_of_atoms": 0.15, "formation_energy_eV_per_atom": -1.352, "structure_is_by_analogy": true}], "energy_above_that_mixture_meV_per_atom": 38}, "notes_on_the_results": {"notes": ["Through its 6 Cl, Li shares faces with 8 In, and corners with 6 Cr. Through its 12 Cl, In shares faces with 4 Li, 6 In and 4 Cr, and corners with 12 In. Through its 6 Cl, Cr shares faces with 8 In, and corners with 6 Li.", "The CrCl₂ in the mixture lies 4 meV per atom below a measured form, which is in space group Pnnm (COD 2310476).", "Occupations of the d shells' natural orbitals, out of 1 for each spin, with U = 1 eV on Cr: Cr, majority 0.99 × 3, 0.36 × 2 and minority 0.25 × 2, 0.09 × 2, 0.08."]}, "run_times": {"relaxation_and_ground_state": ["The learned potential PET-OMat, first guess at the structure, which DFT may not use (10 atoms): 6 s on 4 vCPUs (AMD EPYC).", "r²SCAN+U single point, 5 runs (spin-polarised): from 8 s (10 atoms, 3×3×3 k-mesh, light settings) to 17 s (20 atoms, 16 k-points, light settings) on 4 vCPUs (Intel Xeon), summing to 61 s.", "r²SCAN+U relaxation (10 atoms, 4×4×4 k-mesh, spin-polarised, 5 steps): 26 s on 4 vCPUs (Intel Xeon).", "r²SCAN+U relaxation, 2 runs (spin-polarised, 2 steps): 9 s (10 atoms, 6×6×6 k-mesh) and 16 s (20 atoms, 108 k-points) on 16 vCPUs (Intel Xeon).", "r²SCAN+U single point (10 atoms, 3×3×3 k-mesh, light settings): 7 s on 4 vCPUs (Intel Xeon).", "r²SCAN+U single point with band energies, 2 runs (20 atoms, 108 k-points, spin-polarised): 15 s (bands at 6 k-points) and 20 s (bands at 33 k-points) on 16 vCPUs (Intel Xeon).", "Together these used 23 vCPU-minutes."]}}